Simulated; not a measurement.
{"formula": "CaLa8Ir4", "space_group": "C2/m", "property": "orbital make-up of the electronic states", "method": {"name": "r²SCAN, with Löwdin's projections of the states", "program": "our DFT code", "known_error": "In our tests on 61 crystals, our DFT code and VASP agreed within 0.05 eV on a centre and 1 point on a share nine times in ten, but another choice of orbitals often changes a share by 10 to 60% of itself, and typically moves a centre by 0.1 eV, or by 0.3 for an early metal's d and 0.7 for a metal's p."}, "notes": ["Our DFT code projects the states on free atoms' orbitals, made orthogonal by Löwdin's method, and our own script averages over energy, so counts and shares are approximate.", "A shell's centre is the mean energy of the middle 80% of its filled states, over all its element's atoms, and its marks are the means around their 10% and 90% points. Its count includes its share of the bonds, so a formally empty shell has one too.", "Energies are from the Fermi level, and states are counted down to −12 eV, or −17 for La 5d. A shell may have gaps between its marks, so its centre is a mean and needn't be a level. Weight in a distant band can pull a mark far out, and the centre too.", "Densities of states are of both spins, and are converged to about 5%, except beside narrow peaks and in dips. Those at the Fermi level are averaged over about 0.1 eV, so beside a steep edge they take in its tail.", "The rest of the states lies in shells that aren't named, such as most elements' outer s, or in no orbital, as between the atoms. Most metals' empty p shells aren't projected on, so their neighbours' counts and shares take in part of that weight.", "The empty d shell of Ca is projected on for the shares, and not for the counts.", "The d shells of Ca and La are wide enough to take in part of the neighbours' states, so their weight in the filled states and at the Fermi level can be too high.", "The f shell of La is empty in the free atom, so its count is mixed in from other states, and its weight in the filled states and at the Fermi level depends much on the projection.", "These states are calculated without spin–orbit coupling, which would split Ir 5d."], "values": {"filled_shells": {"La 5d": {"electrons_per_atom": 2.1, "centre_eV": -2.16, "lower_mark_eV": -3.6, "upper_mark_eV": -0.3}, "La 4f": {"electrons_per_atom": 0.2, "centre_eV": -2.41, "lower_mark_eV": -3.4, "upper_mark_eV": -0.3}, "Ir 5d": {"electrons_per_atom": 8.0, "centre_eV": -2.89, "lower_mark_eV": -3.5, "upper_mark_eV": -2.4}}, "states_at_the_fermi_level_per_eV_per_atom": 0.78, "mean_states_per_eV_per_atom_in_ranges_from_the_fermi_level": {"−1.5 to 0 eV": 0.61, "−0.3 to 0 eV": 0.75, "0 to 0.3 eV": 0.95, "0 to 1.5 eV": 1.47}, "shares_at_the_fermi_level_percent": {"La 5d": 62, "La 4f": 6, "Ca 3d": 5, "Ir 5d": 4, "the rest": 23}, "states_at_the_fermi_level_per_eV_per_atom_of_its_element": {"Ca 3d": 0.53, "La 5d": 0.79, "La 4f": 0.071, "Ir 5d": 0.11}}, "structure": {"cell": {"a": 20.58, "b": 4.271, "c": 13.97, "beta": 131.81}, "sites": [["Ca", "2a", 0, 0, 0], ["La", "4i", 0.0429, 0, 0.7387], ["La", "4i", 0.288, 0, 0.9279], ["La", "4i", 0.3353, 0, 0.6533], ["La", "4i", 0.3642, 0, 0.4093], ["Ir", "4i", 0.1451, 0, 0.4639], ["Ir", "4i", 0.3375, 0, 0.1781]], "relaxed_in": "r²SCAN", "starting_structure": "a calculated one from the Alexandria database"}, "ground_state": {"method": "r²SCAN", "program": "our DFT code", "energy_above_hull_meV_per_atom": 8, "magnetic_order": "none"}, "notes_on_the_results": {"notes": ["Within 1.5 eV of the Fermi level the density of states, per eV and atom and averaged over about 0.1 eV, is highest (1.87) at +1.35 eV. Within 1.5 eV of the Fermi level it is lowest (0.40) at the lower end of that range."]}, "run_times": {"this_property": ["Our DFT code, r²SCAN single point with density of states, 2 runs (13 atoms, 9×9×9 k-mesh, 16×16×16 k-mesh for the density of states): 6.8 to 7.4 min each on 16 vCPUs (AMD EPYC).", "Of these, the runs added for the analysis of the shells (methods run: r²SCAN) used 1.8 vCPU-hours.", "Of these, the runs added for the analysis of the Fermi level (methods run: r²SCAN) used 2.0 vCPU-hours.", "A calculation may also rest on runs that weren't added for it."]}}